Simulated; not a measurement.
{"material": "GaN with Be on 12.5% of the cation sites and Ge on 12.5% of the cation sites, stress-free", "series": ["GaN with 6 Be on cation sites and 6 X on cation sites, in a cell of 48 formula units, stress-free: the element X changes", "GaN with n Be on cation sites and n Ge on cation sites, in a cell of 48 formula units, stress-free: the number n changes", "GaN with 6 X on cation sites and 6 Ge on cation sites, in a cell of 48 formula units, stress-free: the element X changes"], "method": "Plane-wave PAW DFT in our DFT code, with static nuclei, in a neutral periodic cell of 48 formula units, Ga36Be6Ge6N48. Structures were searched with the learned potential PET-MAD, which also proposed the steps, and relaxed on r²SCAN+rVV10's forces at the k-point (¼, ¼, ¼). Values in r²SCAN, PBEsol and LDA are each relaxed again in that functional, on its own lattice, and HSE06's are single points on the r²SCAN+rVV10 structures. Energies, gaps and charges are taken on four k-points that include Γ, after a search for lower electronic states, which also tries spin in the main method, and in the others if the gap is narrow. A gap is between the last filled and the first empty level there, a defect's included. The smooth cutoff is centred at 570 eV, or 510 eV in HSE06. The cell's size and c/a are free, and it keeps its hexagonal or cubic shape. The cations are in one fixed quasi-random arrangement. Coordinations are Hoppe's effective ones, with their weighted bond lengths. The layered structure is the wurtzite's own cell, relaxed with each column's mean buckling held at zero, so it needn't be a minimum. Rock salt and zinc blende have a quasi-random arrangement of their own. Two cells' levels are lined up by the mean electrostatic potential at their N atoms. There is no vibrational, surface or interface energy.", "known_errors": ["The checks against measurements give mean differences, for r²SCAN+rVV10 unless another method is named. Our marks were set beforehand. A value's is in brackets, and changes between compositions or stresses have to be within 50% of their size, with 80% going the right way.", "The lattice constant a, against AlScN and GaScN films: 0.8% off on 13 values (mark 1%); the changes are 31% off; 9 of 9 go the right way. This met our marks.", "The ratio c/a, against AlScN, AlBN, GaScN and ZnMgO films: 0.9% off on 20 values (mark 1.5%); the changes are 33% off; 12 of 12 go the right way. This met our marks.", "The HSE06 gap, against AlScN, AlBN, AlYN and ZnMgO films: 12% off on 13 values (mark 10%); the changes are 39% off; 7 of 8 go the right way. This missed our marks.", "The dopant's share past which rock salt is lower than wurtzite, against where it first appears in films: 33% off on 4 values (mark 25%). This missed our marks. It's 49% against 35 to 40% in AlScN, 37% against 58% in ZnMgO, and 19% against 30% in AlCrN.", "Other dopants weren't checked, nor the effects of vacancies or strain.", "VASP's r²SCAN+rVV10 differs by 1% on 7 energies (of 339 meV per formula unit on average).", "In undoped crystals, on 33 energies (of 350 meV per formula unit on average), the differences from the RPA are 3% for r²SCAN+rVV10, 5% for r²SCAN, 9% for PBEsol, 6% for LDA and 4% for HSE06.", "A doped cell's stress-free phases are searched twice, the second time harder. So a lower form may remain.", "Another quasi-random arrangement of the dopants changed 36 energies between phases by 5% on average, and 27 meV per formula unit at most."], "energy_over_the_wurtzite_phase_meV_per_formula_unit": {"layered hexagonal (held flat)": {"r²SCAN+rVV10": 458.9, "r²SCAN": 460.7, "PBEsol": 435.2, "LDA": 452.2, "HSE06": 456.1, "methods_agree_on_the_sign": "yes"}, "rock salt": {"r²SCAN+rVV10": 865.5, "r²SCAN": 907.9, "PBEsol": 818.3, "LDA": 836.5, "HSE06": 912.4, "methods_agree_on_the_sign": "yes"}, "zinc blende": {"r²SCAN+rVV10": -15.4, "r²SCAN": -15.0, "PBEsol": -15.7, "LDA": -17.3, "HSE06": -10.6, "methods_agree_on_the_sign": "yes"}}, "lowest_of_these": {"r²SCAN+rVV10": "zinc blende", "r²SCAN": "zinc blende", "PBEsol": "zinc blende", "LDA": "zinc blende", "HSE06": "zinc blende"}, "changes": {"from": "GaN, stress-free", "the layered hexagonal (held flat) phase's energy over the wurtzite phase's, in meV per formula unit": {"r²SCAN+rVV10": -31.3, "r²SCAN": -34.7, "PBEsol": -32.9, "LDA": -34.8, "HSE06": -33.6, "methods_agree_on_the_sign": "yes"}, "the rock salt phase's energy over the wurtzite phase's, in meV per formula unit": {"r²SCAN+rVV10": -25.8, "r²SCAN": -39.2, "PBEsol": -42.2, "LDA": -44.1, "HSE06": -42.7, "methods_agree_on_the_sign": "yes"}, "the zinc blende phase's energy over the wurtzite phase's, in meV per formula unit": {"r²SCAN+rVV10": -29.1, "r²SCAN": -29.0, "PBEsol": -27.3, "LDA": -28.1, "HSE06": -29.5, "methods_agree_on_the_sign": "yes"}, "the wurtzite phase's gap, in eV": {"r²SCAN+rVV10": -0.33, "r²SCAN": -0.32, "PBEsol": -0.32, "LDA": -0.37, "HSE06": -0.35, "methods_agree_on_the_sign": "yes"}, "the wurtzite phase's last filled and first empty levels, in eV": {"HSE06": [0.46, 0.11]}}, "phases": {"wurtzite": {"search": "PET-MAD relaxed 51 starts, of which 51 kept this phase, and r²SCAN+rVV10 refined 2.", "r²SCAN+rVV10": {"a_A": 3.129, "c_A": 5.096, "c_over_a": 1.629, "mean_u": 0.3772, "least_and_most_buckling_of_a_column_A": [0.57, 0.78], "volume_per_cation_site_A3": 21.61, "by_element": {"Ga": {"coordination": 4.0, "bond_A": 1.937, "bader_charge_e": 1.66}, "Ge": {"coordination": 4.0, "bond_A": 1.871, "bader_charge_e": 2.07}, "Be": {"coordination": 3.9, "bond_A": 1.805, "bader_charge_e": 1.73}, "N": {"coordination": 3.9, "bond_A": 1.909, "bader_charge_e": -1.72}}}, "r²SCAN": {"a_A": 3.136, "c_A": 5.107}, "PBEsol": {"a_A": 3.134, "c_A": 5.106}, "LDA": {"a_A": 3.105, "c_A": 5.062}, "gap_eV": {"r²SCAN+rVV10": 2.04, "r²SCAN": 2.04, "PBEsol": 1.57, "LDA": 1.76, "HSE06": 2.91}}, "layered hexagonal (held flat)": {"r²SCAN+rVV10": {"a_A": 3.228, "c_A": 4.767, "c_over_a": 1.477, "mean_u": 0.5, "least_and_most_buckling_of_a_column_A": [0.0, 0.0], "volume_per_cation_site_A3": 21.5, "by_element": {"Ga": {"coordination": 3.4, "bond_A": 1.919, "bader_charge_e": 1.7}, "Ge": {"coordination": 3.6, "bond_A": 1.87, "bader_charge_e": 2.11}, "Be": {"coordination": 3.0, "bond_A": 1.74, "bader_charge_e": 1.74}, "N": {"coordination": 3.3, "bond_A": 1.881, "bader_charge_e": -1.75}}}, "r²SCAN": {"a_A": 3.227, "c_A": 4.818}, "PBEsol": {"a_A": 3.236, "c_A": 4.77}, "LDA": {"a_A": 3.209, "c_A": 4.718}, "gap_eV": {"r²SCAN+rVV10": 1.34, "r²SCAN": 1.31, "PBEsol": 0.9, "LDA": 1.11, "HSE06": 2.18}, "last_filled_and_first_empty_levels'_shifts_from_the_wurtzite_phase_eV": {"HSE06": [0.66, -0.08]}}, "rock salt": {"search": "PET-MAD relaxed 67 starts, of which 67 kept this phase, and r²SCAN+rVV10 refined 6.", "r²SCAN+rVV10": {"a_A": 4.198, "volume_per_cation_site_A3": 18.5, "by_element": {"Ga": {"coordination": 5.7, "bond_A": 2.092, "bader_charge_e": 1.76}, "Ge": {"coordination": 5.7, "bond_A": 2.017, "bader_charge_e": 2.13}, "Be": {"coordination": 3.0, "bond_A": 1.707, "bader_charge_e": 1.73}, "N": {"coordination": 4.9, "bond_A": 2.019, "bader_charge_e": -1.8}}}, "r²SCAN": {"a_A": 4.212}, "PBEsol": {"a_A": 4.212}, "LDA": {"a_A": 4.173}, "gap_eV": {"r²SCAN+rVV10": 1.46, "r²SCAN": 1.5, "PBEsol": 0.96, "LDA": 0.97, "HSE06": 2.21}, "last_filled_and_first_empty_levels'_shifts_from_the_wurtzite_phase_eV": {"HSE06": [-0.26, -0.96]}}, "zinc blende": {"search": "PET-MAD relaxed 51 starts, of which 51 kept this phase, and r²SCAN+rVV10 refined 2.", "r²SCAN+rVV10": {"a_A": 4.42, "volume_per_cation_site_A3": 21.59, "by_element": {"Ga": {"coordination": 4.0, "bond_A": 1.937, "bader_charge_e": 1.65}, "Ge": {"coordination": 4.0, "bond_A": 1.872, "bader_charge_e": 2.05}, "Be": {"coordination": 3.9, "bond_A": 1.804, "bader_charge_e": 1.73}, "N": {"coordination": 3.9, "bond_A": 1.909, "bader_charge_e": -1.71}}}, "r²SCAN": {"a_A": 4.43}, "PBEsol": {"a_A": 4.428}, "LDA": {"a_A": 4.388}, "gap_eV": {"r²SCAN+rVV10": 2.3, "r²SCAN": 2.3, "PBEsol": 1.82, "LDA": 2.04, "HSE06": 3.17}, "last_filled_and_first_empty_levels'_shifts_from_the_wurtzite_phase_eV": {"HSE06": [-0.31, -0.06]}}}, "r²SCAN+rVV10_structure_of_the_wurtzite_phase": {"cell_A": [[9.387, 0.0, 0.0], [0.0, 10.839, 0.0], [0.0, 0.0, 10.193]], "fractional_positions": {"Ga": "0.9995 0.9968 0.9978; 0.1743 0.2427 0.9940; 0.0032 0.1652 0.2510; 0.1692 0.4126 0.2519; 0.0053 0.9980 0.5019; 0.1755 0.2397 0.5080; 0.0059 0.1653 0.7492; 0.1764 0.4135 0.7482; 0.0020 0.4987 0.9973; 0.9999 0.6682 0.2530; 0.1745 0.9235 0.2528; 0.0031 0.5014 0.5047; 0.1700 0.7574 0.5075; 0.0063 0.6693 0.7484; 0.1810 0.9220 0.7465; 0.3335 0.1596 0.2499; 0.4965 0.4125 0.2502; 0.4921 0.2423 0.5130; 0.3362 0.5009 0.9878; 0.4985 0.7619 0.9887; 0.4971 0.9248 0.2487; 0.4949 0.7603 0.5081; 0.4903 0.9254 0.7547; 0.8308 0.2454 0.9963; 0.6626 0.1632 0.2466; 0.6589 0.0005 0.5008; 0.8320 0.2451 0.5031; 0.6559 0.1684 0.7510; 0.8290 0.4157 0.7495; 0.6624 0.4969 0.9916; 0.8275 0.7563 0.9961; 0.8283 0.9219 0.2489; 0.6617 0.4975 0.5078; 0.8339 0.7535 0.5042; 0.6555 0.6636 0.7484; 0.8284 0.9195 0.7549", "Ge": "0.1745 0.7548 0.9908; 0.4945 0.2416 0.9882; 0.3348 0.6640 0.2494; 0.3358 0.4993 0.5108; 0.8344 0.4154 0.2523; 0.6661 0.6669 0.2538", "Be": "0.3442 0.0017 0.9981; 0.3353 0.0037 0.5053; 0.3367 0.1646 0.7469; 0.4978 0.4107 0.7463; 0.3353 0.6688 0.7452; 0.6586 0.9991 0.0002", "N": "0.0007 0.9975 0.1890; 0.1686 0.2499 0.1867; 0.0016 0.1679 0.4394; 0.1745 0.4176 0.4430; 0.0010 0.9960 0.6911; 0.1781 0.2451 0.6948; 0.0003 0.1652 0.9398; 0.1680 0.4153 0.9392; 0.9963 0.4978 0.1924; 0.1739 0.7461 0.1833; 0.0027 0.6688 0.4400; 0.1787 0.9208 0.4409; 0.0011 0.4988 0.6917; 0.1799 0.7461 0.6937; 0.0054 0.6719 0.9445; 0.1769 0.9172 0.9421; 0.3340 0.9990 0.1721; 0.4980 0.2515 0.1775; 0.3353 0.1557 0.4370; 0.4928 0.4168 0.4387; 0.3354 0.0144 0.6782; 0.4885 0.2571 0.6985; 0.3377 0.1561 0.9318; 0.4988 0.4085 0.9307; 0.3336 0.5046 0.1855; 0.5001 0.7429 0.1909; 0.3333 0.6605 0.4331; 0.4884 0.9216 0.4379; 0.3433 0.5068 0.6904; 0.4874 0.7490 0.6938; 0.3316 0.6694 0.9298; 0.5002 0.9292 0.9457; 0.6651 0.0001 0.1774; 0.8325 0.2558 0.1904; 0.6629 0.1697 0.4359; 0.8331 0.4178 0.4349; 0.6641 0.0012 0.6877; 0.8328 0.2481 0.6907; 0.6615 0.1602 0.9440; 0.8335 0.4165 0.9407; 0.6703 0.5013 0.1926; 0.8268 0.7466 0.1909; 0.6635 0.6665 0.4361; 0.8316 0.9183 0.4381; 0.6551 0.4929 0.6932; 0.8305 0.7475 0.6923; 0.6632 0.6653 0.9404; 0.8213 0.9233 0.9444"}}, "run_times": ["one phase's search with PET-MAD, and its r²SCAN+rVV10 relaxations in our DFT code, 6 runs (96 atoms): 90 to 388 s each on 8 vCPUs (AMD EPYC 9755, Intel Xeon).", "one route's r²SCAN+rVV10 relaxations and elastic bands in our DFT code, with starts and steps from PET-MAD (96 atoms): 1,050 s on 8 vCPUs (AMD EPYC 9755).", "r²SCAN+rVV10 single points in our DFT code, with a search for lower electronic states and Bader charges (96 atoms): 654 s on 8 vCPUs (AMD EPYC 9755).", "the phases, bands and saddle relaxed again in r²SCAN, in our DFT code, with steps from PET-MAD (96 atoms): 1,102 s on 8 vCPUs (AMD EPYC 9755).", "r²SCAN single points in our DFT code, with a search for lower electronic states (96 atoms): 174 s on 8 vCPUs (AMD EPYC 9755).", "the phases, bands and saddle relaxed again in PBEsol, in our DFT code, with steps from PET-MAD (96 atoms): 646 s on 8 vCPUs (AMD EPYC 9755).", "PBEsol single points in our DFT code, with a search for lower electronic states (96 atoms): 101 s on 8 vCPUs (AMD EPYC 9755).", "the phases, bands and saddle relaxed again in LDA, in our DFT code, with steps from PET-MAD (96 atoms): 634 s on 8 vCPUs (AMD EPYC 9755).", "LDA single points in our DFT code, with a search for lower electronic states (96 atoms): 101 s on 8 vCPUs (AMD EPYC 9755).", "HSE06 single points in our DFT code, with a search for lower electronic states (96 atoms): 70 s on one H100."]}